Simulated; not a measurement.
{"formula": "ZrPd7Au4", "space_group": "P-1", "property": "relaxed structure and formation energy", "method": {"name": "r²SCAN", "program": "dft", "known_error": "On alloys and other crystals with few anions or none in our tests, it missed measured formation enthalpies by 0.05 eV per atom and volumes by 1.5% on average. Its competing phases and elements may have used any of our builds. Put on one zero, their energies agreed within 0.13 meV per atom in nine of ten, but about one magnetic run in fifty ended in another state."}, "notes": ["A learned potential took the relaxation's first steps, and DFT finished it. No distortion of lower symmetry was looked for, except any that an order of spins or orbitals brings, so the crystal may be unstable against one.", "The values with spin–orbit coupling rest on a further run, with no atom moved. All the others leave it out.", "The hull is built from a list of measured and predicted phases of these elements, in the same method. Most of those were relaxed by a learned potential and then loosely by DFT, which in a few left the potential's cell as it was.", "In our tests the cohesive energies of 22 transition metals missed by 0.4 eV per atom on average, and a compound carries its elements' errors in proportion.", "The states at the Fermi level are averaged over about 0.1 eV.", "A label such as Pd1 counts that element's sites, in the structure's order.", "The formation energy is relative to ω-Zr (lower in r²SCAN than its usual form), fcc Pd (ferromagnetic in r²SCAN, unlike the real metal; the moments lower that metal by about 10 meV per Pd atom) and fcc Au.", "Our list of phases has no other structure of this formula, so none was compared."], "structure": {"cell": {"a": 4.909, "b": 5.689, "c": 7.514, "alpha": 77.86, "beta": 71.14, "gamma": 89.6}, "sites": [["Zr", "1a", 0, 0, 0], ["Pd", "1c", 0, 0.5, 0], ["Pd", "2i", 0.1675, 0.9213, 0.3267], ["Pd", "2i", 0.3269, 0.3248, 0.6756], ["Pd", "2i", 0.4972, 0.7507, 0.0009], ["Au", "2i", 0.1666, 0.4213, 0.3318], ["Au", "2i", 0.3364, 0.8285, 0.6659]], "relaxed_in": "r²SCAN", "before_relaxation": {"source": "a calculated one from the Alexandria database", "space_group": "P-1", "cell": {"a": 4.943, "b": 5.761, "c": 7.589, "alpha": 77.88, "beta": 71.1, "gamma": 89.62}, "sites": [["Zr", "1a", 0, 0, 0], ["Pd", "1c", 0, 0.5, 0], ["Pd", "2i", 0.1679, 0.9208, 0.3268], ["Pd", "2i", 0.3273, 0.3255, 0.6752], ["Pd", "2i", 0.497, 0.7507, 0.0012], ["Au", "2i", 0.1674, 0.4209, 0.3319], ["Au", "2i", 0.336, 0.8294, 0.6658]]}}, "values": {"formation_energy_eV_per_atom": -0.356, "energy_above_hull_meV_per_atom": 22, "cohesive_energy_eV_per_atom": 4.36, "band_gap_eV": 0.0, "states_at_fermi_level_per_eV_per_atom": 0.36, "unenhanced_sommerfeld_coefficient_mJ_per_K2_per_mol_of_atoms": 0.84, "density_g_per_cm3": 13.92, "volume_Å3_per_atom": 16.14, "magnetic_order": "none", "formation_energy_with_spin_orbit_eV_per_atom": -0.362, "band_gap_with_spin_orbit_eV": 0.0, "states_at_fermi_level_with_spin_orbit_per_eV_per_atom": 0.37, "dimensions_of_bonding": 3, "is_polar": false, "nearest_neighbours_Å": {"Zr–Pd": 2.75, "Pd–Pd": 2.78, "Pd–Au": 2.79}, "neighbours": {"Zr": "10 Pd at 2.75 to 2.85 Å and 2 Au at 2.88 Å [cuboctahedron]", "Pd1": "4 Au (2 at 2.81 and 2 at 2.82 Å), 6 Pd (2 at 2.82 and 4 at 2.84 Å) and 2 Zr at 2.84 Å [cuboctahedron]", "Pd2 and Pd3": "5 Pd at 2.78 to 2.96 Å, 1 Zr at 2.75 to 2.78 Å and 6 Au at 2.82 to 2.88 Å [cuboctahedron]", "Pd4": "7 Pd at 2.78 to 2.86 Å, 3 Au (1 at 2.79, 1 at 2.82 and 1 at 2.88 Å) and 2 Zr at 2.82 and 2.85 Å [cuboctahedron]", "Au1": "9 Pd at 2.79 to 2.88 Å and 3 Au (1 at 2.82 and 2 at 2.85 Å) [cuboctahedron]", "Au2": "8 Pd at 2.81 to 2.87 Å, 3 Au (1 at 2.82, 1 at 2.83 and 1 at 2.85 Å) and 1 Zr at 2.88 Å [cuboctahedron]"}, "lowest_mixture_of_other_formulas": [{"formula": "ZrPd6Au2", "space_group": "P4_2/mnm", "share_of_atoms": 0.5, "formation_energy_eV_per_atom": -0.464, "structure_is_from": "Alexandria"}, {"formula": "ZrPd6Au5", "space_group": "Cmmm", "share_of_atoms": 0.333, "formation_energy_eV_per_atom": -0.382, "structure_is_from": "Alexandria"}, {"formula": "PdAu", "space_group": "I4_1/amd", "share_of_atoms": 0.167, "formation_energy_eV_per_atom": -0.111, "structure_is_from": "our own calculations"}], "energy_above_that_mixture_meV_per_atom": 22}, "notes_on_the_results": {"notes": ["No lower state came from starting with parallel spins."]}, "run_times": {"relaxation_and_ground_state": ["The learned potential PET-MAD, first guess at the structure, which DFT may not use (12 atoms): 10 s on 4 vCPUs (Intel Xeon).", "r²SCAN single point (12 atoms, 48 k-points, spin-polarised): 28 s on 4 vCPUs (Intel Xeon).", "r²SCAN single point, 4 runs (12 atoms): from 7 s (200 k-points, light settings) to 41 s (200 k-points, spin-polarised, light settings) on 16 vCPUs, summing to 75 s.", "r²SCAN relaxation (12 atoms, 216 k-points, 5 steps): 56 s on 16 vCPUs (Intel Xeon).", "r²SCAN single point with band energies (12 atoms, 240 k-points, bands at 665 k-points): 34 s on 16 vCPUs (AMD EPYC).", "r²SCAN single point with density of states (12 atoms, 96 k-points, 768-point k-mesh for the density of states): 30 s on 16 vCPUs (Intel Xeon).", "r²SCAN+SOC single point with density of states (12 atoms, 96 k-points, 768-point k-mesh for the density of states): 3.0 min on 16 vCPUs (Intel Xeon).", "Together these used 1.7 vCPU-hours."]}}